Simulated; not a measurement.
{"formula": "ZrNbCr", "space_group": "Imma", "property": "Bader charges", "method": {"name": "r²SCAN, with Bader's analysis of the density", "program": "our DFT code", "known_error": "In our tests on over 100 crystals, our DFT code's and VASP's mean charges of an element differed by 0.01 e in the median, and by about 0.3 e at most, in perchlorates, where our DFT code's match a calculation with all the electrons."}, "notes": ["A Bader charge is not an oxidation state: in a salt it's usually smaller, and in an alloy it also counts how the atoms share the space.", "Our own script averages the atoms' charges, and gives any maximum of the density on a bond between two like atoms of a non-metal or metalloid to those atoms.", "Electrons between the atoms, as in an electride, count as an atom's unless the density has a maximum there.", "The remaining notes are on the crystal's structure and ground state.", "r²SCAN puts the magnetic metals Cr, Fe and Co too low in energy beside many of their compounds, so one that has been made can seem unstable, most of all where that element is among its competing phases.", "r²SCAN can give a metal moments that are too large, or that the real one lacks, and can choose the wrong order.", "r²SCAN's large moments on Cr made several metals' volumes over 5% too large in our tests."], "structure": {"cell": {"a": 5.35, "b": 5.454, "c": 7.579}, "sites": [["Zr", "4e", 0, 0.25, 0.6223], ["Nb", "4a", 0, 0, 0], ["Cr", "4c", 0.25, 0.25, 0.25]], "relaxed_in": "r²SCAN", "starting_structure": "a calculated one from the Alexandria database"}, "values": {"mean_charges_e": {"Zr": 1.16, "Nb": -0.58, "Cr": -0.58}, "mean_basin_volumes_Å3": {"Zr": 16.6, "Nb": 21.2, "Cr": 17.6}}, "ground_state": {"method": "r²SCAN", "program": "our DFT code", "energy_above_hull_meV_per_atom": 92, "magnetic_order": "antiferromagnetic"}, "run_times": {"this_property": ["Our DFT code, r²SCAN single point with Bader charges (12 atoms, 392 k-points, spin-polarised): 21 s on 16 vCPUs (AMD EPYC)."]}}